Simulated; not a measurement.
{"formula": "Sc2Cr4Ge3C3", "space_group": "C2/c", "property": "magnetic ground state among collinear orders", "method": {"name": "r²SCAN", "program": "dft", "known_error": "On metals of V to Ni other than oxides and halides in our tests, it told rightly whether a magnet has a net moment or is an antiferromagnet in 82 of 96, made strong magnets' net moments 14% too large on average, and gave moments to 13 of 22 that have no magnetic order. Its competing phases and elements may have used any of our builds. Put on one zero, their energies agreed within 0.13 meV per atom in nine of ten, but about one magnetic run in fifty ended in another state."}, "notes": ["The moments are spins alone, and a site's is that within a sphere whose radius is about 0.4 of its atom's shortest bond.", "A label such as Cr1 counts that element's sites, in the structure's order.", "Plain r²SCAN's moments in the antiferromagnetic metals that we tested were about right where the measured ones are large, but 1 to 2 μB too high where those are about 2 μB or less. Plain r²SCAN also gives moments, small or large, to many metals that have no magnetic order."], "caution": "Some of these results are doubtful; see the notes after them.", "values": {"magnetic_order": "antiferromagnetic", "kind_of_order_is_decided_in_this_method": true, "net_moment_μB_per_formula_unit": 0.0, "site_moments_μB": {"Cr1": [1.71, -1.71], "Cr2": [1.71, -1.71]}, "list_of_orders": [{"order": "the ground state's order (spins opposed in all of the Cr2–Cr2 pairs at 2.64 Å, all of the Cr1–Cr1 pairs at 2.65 Å, all of the Cr1–Cr2 pairs at 2.65 Å, all at 4.29 Å, all of the Cr2–Cr2 pairs at 5.24 Å and none at 5.29 Å)", "energy_meV_per_magnetic_atom": -107}, {"order": "spins opposed in all of the Cr2–Cr2 pairs at 2.64 Å, all of the Cr1–Cr1 pairs at 2.65 Å, all of the Cr1–Cr2 pairs at 2.65 Å, none at 4.29 Å, none of the Cr2–Cr2 pairs at 5.24 Å and none at 5.29 Å", "energy_meV_per_magnetic_atom": -103}, {"order": "spins opposed in half of the Cr2–Cr2 pairs at 2.64 Å, half of the Cr1–Cr1 pairs at 2.65 Å, half of the Cr1–Cr2 pairs at 2.65 Å, half at 4.29 Å, half of the Cr2–Cr2 pairs at 5.24 Å and none at 5.29 Å", "energy_meV_per_magnetic_atom": -55}, {"order": "parallel spins (1.3 μB on Cr)", "energy_meV_per_magnetic_atom": 0}]}, "structure": {"cell": {"a": 9.186, "b": 5.305, "c": 12.998, "beta": 103.63}, "sites": [["Sc", "8f", 0.0441, 0.0796, 0.8934], ["Cr", "8f", 0.1095, 0.4088, 0.0789], ["Cr", "8f", 0.2274, 0.4212, 0.4212], ["Ge", "4e", 0, 0.4923, 0.25], ["Ge", "8f", 0.2124, 0.1272, 0.2507], ["C", "4c", 0.25, 0.25, 0], ["C", "8f", 0.0873, 0.2615, 0.5001]], "relaxed_in": "r²SCAN", "starting_structure": "a calculated one from the Open Quantum Materials Database"}, "ground_state": {"method": "r²SCAN", "program": "dft", "energy_above_hull_meV_per_atom": 0}, "notes_on_the_results": {"notes": ["By their coarse meshes of k-points, the list's energies can be several meV off.", "Spins are opposed in all of the Cr1–Cr2 pairs at 2.69 Å and in all of the Cr1–Cr1 pairs at 2.69 Å. The spins form alternating (001) layers, 2.0 to 4.3 Å apart.", "This is the lowest state found from 60 collinear starts. The list's distances and energies, per Cr, are from rougher runs with fewer k-points, on the structure relaxed from parallel spins. With the two compared states relaxed and with the full k-points, this state lies 129 meV per Cr below parallel spins. The list leaves out further states, from −24 up."]}}